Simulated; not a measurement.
{"series": "Core levels of the products of the adsorption of trimethylsilyl compounds, Me3SiX, on Ir(111), with a quarter layer of O in fcc hollows (2×2)", "what_changes": "the group X", "about": "These values are gathered from the members' own records, and the series may have further members that aren't given here. A pair of members is compared in the methods that have both. The methods disagree on it if two put it in opposite orders, each by more than any stated margin, and it's otherwise too close to tell if one is within that margin. Signs are counted likewise. A percentage is null where the mean size is within the margin. Agreement between methods doesn't show that they're right.", "quantities": [{"quantity": "Si 2p3/2 binding energy from the Fermi level, in eV", "methods_and_checks": ["Plane-wave PAW DFT in VASP 6.6.1, as the difference of total energies with and without a core hole, corrected on a surface for the hole's periodic images. Each functional takes the same structure, which r²SCAN+rVV10 in our DFT code relaxed, mostly from a learned potential's proposal. Each element's binding energies are tied to one measured line, so the functionals' agreement on their size shows little, and it's their changes between members that test them. The runs have a frozen core, and on our test molecules r²SCAN's 2p shifts of Al, Si, P and S were on average 6 to 7% larger than all-electron PySCF's, by up to 0.6 eV, and some metals' were off by as large a share or more. A small shift whose initial- and final-state parts nearly cancel can be off by a larger one. A member with unlike atoms of an element gives the sort that its note names. Unless the quantity names an element, that atom can be of another element from one member to the next, as the one that binds comes first. Outside metals each face has its own zero, its vacuum level, so a change of binding energy between faces includes that of their potentials, and spectra wouldn't show it as it stands. Members can differ in their site and coverage, and their own records have the known errors."], "members": [{"member": "SiHMe3", "note": "2p3/2 of Si in C3H9Si, bonded to 3 C, and to O of the surface; its sort is unchecked against measurements", "r²SCAN": 100.82, "RPBE": 100.84, "PBEsol": 100.72}, {"member": "SiMe3Cl", "note": "2p3/2 of Si in C3H9Si, bonded to 3 C, and to O of the surface; its sort is unchecked against measurements", "r²SCAN": 100.13, "RPBE": 100.21, "PBEsol": 100.14}, {"member": "SiMe3(NMe2)", "note": "2p3/2 of Si in C4H12NSi, bonded to N and 2 C, and to O of the surface; its sort is unchecked against measurements", "r²SCAN": 101.67, "RPBE": 101.65, "PBEsol": 101.57}], "agreement": {"margin": 0.1, "all methods": {"on_each_member's_sign": {"agree": 3, "disagree": 0}, "on_each_pair's_order": {"agree": 3, "disagree": 0}}, "RPBE against r²SCAN": {"on_each_member's_sign": {"agree": 3, "disagree": 0}, "on_each_pair's_order": {"agree": 3, "disagree": 0}, "mean_difference": 0.0267, "mean_absolute_difference_as_percent_of_the_mean_size": 0.0, "mean_absolute_difference_in_changes_between_members_as_percent_of_their_mean_size": 6.5}, "PBEsol against r²SCAN": {"on_each_member's_sign": {"agree": 3, "disagree": 0}, "on_each_pair's_order": {"agree": 3, "disagree": 0}, "mean_difference": -0.0633, "mean_absolute_difference_as_percent_of_the_mean_size": 0.1, "mean_absolute_difference_in_changes_between_members_as_percent_of_their_mean_size": 7.1}}}, {"quantity": "shift of the named atom's line from the free molecule's, in eV", "methods_and_checks": ["Plane-wave PAW DFT in VASP 6.6.1, as the difference of total energies with and without a core hole, corrected on a surface for the hole's periodic images. Each functional takes the same structure, which r²SCAN+rVV10 in our DFT code relaxed, mostly from a learned potential's proposal. Each element's binding energies are tied to one measured line, so the functionals' agreement on their size shows little, and it's their changes between members that test them. The runs have a frozen core, and on our test molecules r²SCAN's 2p shifts of Al, Si, P and S were on average 6 to 7% larger than all-electron PySCF's, by up to 0.6 eV, and some metals' were off by as large a share or more. A small shift whose initial- and final-state parts nearly cancel can be off by a larger one. A member with unlike atoms of an element gives the sort that its note names. Unless the quantity names an element, that atom can be of another element from one member to the next, as the one that binds comes first. Outside metals each face has its own zero, its vacuum level, so a change of binding energy between faces includes that of their potentials, and spectra wouldn't show it as it stands. Members can differ in their site and coverage, and their own records have the known errors."], "members": [{"member": "SiHMe3", "note": "2p3/2 of Si in C3H9Si, bonded to 3 C, and to O of the surface; counted from free SiHMe3's Si bonded to H and 3 C; its sort is unchecked against measurements", "r²SCAN": 0.56, "RPBE": 0.38, "PBEsol": 0.46}, {"member": "SiMe3Cl", "note": "2p3/2 of Si in C3H9Si, bonded to 3 C, and to O of the surface; counted from free SiMe3Cl's Si bonded to 3 C and Cl; its sort is unchecked against measurements", "r²SCAN": -1.07, "RPBE": -1.13, "PBEsol": -1.02}, {"member": "SiMe3(NMe2)", "note": "2p3/2 of Si in C4H12NSi, bonded to N and 2 C, and to O of the surface; counted from free SiMe3(NMe2)'s Si bonded to N and 3 C; its sort is unchecked against measurements", "r²SCAN": 1.52, "RPBE": 1.34, "PBEsol": 1.45}], "agreement": {"margin": 0.1, "all methods": {"on_each_member's_sign": {"agree": 3, "disagree": 0}, "on_each_pair's_order": {"agree": 3, "disagree": 0}}, "RPBE against r²SCAN": {"on_each_member's_sign": {"agree": 3, "disagree": 0}, "on_each_pair's_order": {"agree": 3, "disagree": 0}, "mean_difference": -0.14, "mean_absolute_difference_as_percent_of_the_mean_size": 13.3, "mean_absolute_difference_in_changes_between_members_as_percent_of_their_mean_size": 4.6}, "PBEsol against r²SCAN": {"on_each_member's_sign": {"agree": 3, "disagree": 0}, "on_each_pair's_order": {"agree": 3, "disagree": 0}, "mean_difference": -0.04, "mean_absolute_difference_as_percent_of_the_mean_size": 7.0, "mean_absolute_difference_in_changes_between_members_as_percent_of_their_mean_size": 5.8}}}, {"quantity": "C 1s binding energy from the Fermi level, in eV", "methods_and_checks": ["Plane-wave PAW DFT in VASP 6.6.1, as the difference of total energies with and without a core hole, corrected on a surface for the hole's periodic images. Each functional takes the same structure, which r²SCAN+rVV10 in our DFT code relaxed, mostly from a learned potential's proposal. Each element's binding energies are tied to one measured line, so the functionals' agreement on their size shows little, and it's their changes between members that test them. The runs have a frozen core, and on our test molecules r²SCAN's 2p shifts of Al, Si, P and S were on average 6 to 7% larger than all-electron PySCF's, by up to 0.6 eV, and some metals' were off by as large a share or more. A small shift whose initial- and final-state parts nearly cancel can be off by a larger one. A member with unlike atoms of an element gives the sort that its note names. Unless the quantity names an element, that atom can be of another element from one member to the next, as the one that binds comes first. Outside metals each face has its own zero, its vacuum level, so a change of binding energy between faces includes that of their potentials, and spectra wouldn't show it as it stands. Members can differ in their site and coverage, and their own records have the known errors."], "members": [{"member": "SiHMe3", "note": "1s of C in C3H9Si, bonded to 3 H and Si; its sort is unchecked against measurements", "r²SCAN": 283.51, "RPBE": 283.62, "PBEsol": 283.52}, {"member": "SiMe3Cl", "note": "1s of C in C3H9Si, bonded to 3 H and Si; its sort is unchecked against measurements", "r²SCAN": 283.32, "RPBE": 283.49, "PBEsol": 283.38}, {"member": "SiMe3(NMe2)", "note": "1s of C in CH3, bonded to 3 H, and to O of the surface; its sort is unchecked against measurements", "r²SCAN": 286.17, "RPBE": 286.13, "PBEsol": 286.04}], "agreement": {"margin": 0.1, "all methods": {"on_each_member's_sign": {"agree": 3, "disagree": 0}, "on_each_pair's_order": {"agree": 3, "disagree": 0}}, "RPBE against r²SCAN": {"on_each_member's_sign": {"agree": 3, "disagree": 0}, "on_each_pair's_order": {"agree": 3, "disagree": 0}, "mean_difference": 0.08, "mean_absolute_difference_as_percent_of_the_mean_size": 0.0, "mean_absolute_difference_in_changes_between_members_as_percent_of_their_mean_size": 7.4}, "PBEsol against r²SCAN": {"on_each_member's_sign": {"agree": 3, "disagree": 0}, "on_each_pair's_order": {"agree": 3, "disagree": 0}, "mean_difference": -0.02, "mean_absolute_difference_as_percent_of_the_mean_size": 0.0, "mean_absolute_difference_in_changes_between_members_as_percent_of_their_mean_size": 6.7}}}, {"quantity": "shift from the substrate's own line, of a surface atom that the species has changed, in eV", "methods_and_checks": ["Plane-wave PAW DFT in VASP 6.6.1, as the difference of total energies with and without a core hole, corrected on a surface for the hole's periodic images. Each functional takes the same structure, which r²SCAN+rVV10 in our DFT code relaxed, mostly from a learned potential's proposal. Each element's binding energies are tied to one measured line, so the functionals' agreement on their size shows little, and it's their changes between members that test them. The runs have a frozen core, and on our test molecules r²SCAN's 2p shifts of Al, Si, P and S were on average 6 to 7% larger than all-electron PySCF's, by up to 0.6 eV, and some metals' were off by as large a share or more. A small shift whose initial- and final-state parts nearly cancel can be off by a larger one. A member with unlike atoms of an element gives the sort that its note names. Unless the quantity names an element, that atom can be of another element from one member to the next, as the one that binds comes first. Outside metals each face has its own zero, its vacuum level, so a change of binding energy between faces includes that of their potentials, and spectra wouldn't show it as it stands. Members can differ in their site and coverage, and their own records have the known errors."], "members": [{"member": "SiMe3Cl", "note": "4f7/2 of surface Ir bonded to 9 Ir, and to Cl of the species; its sort is unchecked against measurements", "r²SCAN": -0.25, "RPBE": -0.24, "PBEsol": -0.22}, {"member": "SiMe3(NMe2)", "note": "4f7/2 of surface Ir bonded to 9 Ir, and to N of the species; its sort is unchecked against measurements", "r²SCAN": -0.41, "RPBE": -0.42, "PBEsol": -0.39}], "agreement": {"margin": 0.1, "all methods": {"on_each_member's_sign": {"agree": 2, "disagree": 0}, "on_each_pair's_order": {"agree": 1, "disagree": 0}}, "RPBE against r²SCAN": {"on_each_member's_sign": {"agree": 2, "disagree": 0}, "on_each_pair's_order": {"agree": 1, "disagree": 0}, "mean_difference": 0.0, "mean_absolute_difference_as_percent_of_the_mean_size": 3.0, "mean_absolute_difference_in_changes_between_members_as_percent_of_their_mean_size": 12.5}, "PBEsol against r²SCAN": {"on_each_member's_sign": {"agree": 2, "disagree": 0}, "on_each_pair's_order": {"agree": 1, "disagree": 0}, "mean_difference": 0.025, "mean_absolute_difference_as_percent_of_the_mean_size": 7.6, "mean_absolute_difference_in_changes_between_members_as_percent_of_their_mean_size": 6.3}}}]}